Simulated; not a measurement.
{"formula": "Sn2ClF3", "space_group": "P2_13", "property": "infrared spectrum", "method": {"name": "r²SCAN, from the harmonic vibrations at Γ and the Born charges", "program": "dft", "known_error": "In our tests of r²SCAN on 200 measured infrared and Raman lines of 41 crystals, half of the frequencies were within 1.6% and nine in ten within 7%, soft ones worst, but no intensity was compared with a measurement."}, "notes": ["By symmetry, the optical modes are 6A + 6E, seen in Raman spectra alone; and 17T, seen in both Raman and infrared spectra.", "Only a few kinds of bond are examined in naming a mode's motion, so it may also stretch others.", "The lines are at their harmonic, transverse frequencies. Stability away from Γ wasn't calculated. Intensities are areas, averaged over directions and for a mole of the formula as it's written. A relative one has the largest as 100, and is null where symmetry forbids the line. Only the main shares of the kinetic energy are given.", "The values leave out spin–orbit coupling.", "The remaining notes are on the crystal's structure and ground state.", "The gap of a halide in r²SCAN is typically 25 to 35% too narrow, by our tests."], "caution": "The crystal's structure or ground state is in some doubt; see the notes after the results.", "structure": {"cell": {"a": 7.828}, "sites": [["Sn", "4a", 0.0994, 0.0994, 0.0994], ["Sn", "4a", 0.4328, 0.4328, 0.4328], ["Cl", "4a", 0.7608, 0.7608, 0.7608], ["F", "12b", 0.1168, 0.1243, 0.3687]], "relaxed_in": "r²SCAN", "starting_structure": "a measured one from the Crystallography Open Database"}, "values": {"infrared_active_lines": 17, "strongest_line_cm-1": 314, "its_intensity_km_per_mol": 551, "total_intensity_km_per_mol": 2346, "highest_polar_longitudinal_frequency_cm-1": 461, "lines": [{"frequency_cm-1": 32, "symmetry": "E", "relative_intensity": null, "raman_active": true, "kinetic_energy": "Sn 91%"}, {"frequency_cm-1": 45, "symmetry": "T", "relative_intensity": 14, "raman_active": true, "kinetic_energy": "Sn 89%"}, {"frequency_cm-1": 56, "symmetry": "T", "relative_intensity": 54, "raman_active": true, "kinetic_energy": "Sn 70%, Cl 20%"}, {"frequency_cm-1": 62, "symmetry": "A", "relative_intensity": null, "raman_active": true, "kinetic_energy": "Sn 69%, F 20%"}, {"frequency_cm-1": 70, "symmetry": "T", "relative_intensity": 5, "raman_active": true, "kinetic_energy": "Cl 51%, Sn 41%"}, {"frequency_cm-1": 73, "symmetry": "E", "relative_intensity": null, "raman_active": true, "kinetic_energy": "Cl 66%, Sn 25%"}, {"frequency_cm-1": 80, "symmetry": "T", "relative_intensity": 50, "raman_active": true, "kinetic_energy": "Cl 54%, Sn 33%"}, {"frequency_cm-1": 86, "symmetry": "A", "relative_intensity": null, "raman_active": true, "kinetic_energy": "Sn 54%, Cl 26%, F 20%"}, {"frequency_cm-1": 101, "symmetry": "T", "relative_intensity": 3, "raman_active": true, "kinetic_energy": "Sn 39%, F 38%, Cl 24%"}, {"frequency_cm-1": 103, "symmetry": "E", "relative_intensity": null, "raman_active": true, "kinetic_energy": "Sn 60%, Cl 23%, F 17%"}, {"frequency_cm-1": 105, "symmetry": "A", "relative_intensity": null, "raman_active": true, "kinetic_energy": "Cl 55%, F 24%, Sn 20%"}, {"frequency_cm-1": 106, "symmetry": "T", "relative_intensity": 4, "raman_active": true, "kinetic_energy": "Sn 35%, Cl 34%, F 31%"}, {"frequency_cm-1": 120, "symmetry": "T", "relative_intensity": 0, "raman_active": true, "kinetic_energy": "Sn 61%, F 27%"}, {"frequency_cm-1": 138, "symmetry": "T", "relative_intensity": 3, "raman_active": true, "kinetic_energy": "Cl 48%, Sn 36%, F 15%"}, {"frequency_cm-1": 149, "symmetry": "T", "relative_intensity": 5, "raman_active": true, "kinetic_energy": "F 54%, Sn 28%, Cl 18%"}, {"frequency_cm-1": 169, "symmetry": "E", "relative_intensity": null, "raman_active": true, "kinetic_energy": "F 83%"}, {"frequency_cm-1": 170, "symmetry": "T", "relative_intensity": 11, "raman_active": true, "kinetic_energy": "F 68%, Sn 18%"}, {"frequency_cm-1": 209, "symmetry": "A", "relative_intensity": null, "raman_active": true, "kinetic_energy": "F 69%, Sn 25%"}, {"frequency_cm-1": 220, "symmetry": "T", "relative_intensity": 11, "raman_active": true, "kinetic_energy": "F 89%"}, {"frequency_cm-1": 269, "symmetry": "E", "relative_intensity": null, "raman_active": true, "kinetic_energy": "F 87%"}, {"frequency_cm-1": 271, "symmetry": "T", "relative_intensity": 4, "raman_active": true, "kinetic_energy": "F 88%"}, {"frequency_cm-1": 277, "symmetry": "T", "relative_intensity": 6, "raman_active": true, "kinetic_energy": "F 78%, Sn 20%"}, {"frequency_cm-1": 296, "symmetry": "A", "relative_intensity": null, "raman_active": true, "kinetic_energy": "F 74%, Sn 25%"}, {"frequency_cm-1": 314, "symmetry": "T", "relative_intensity": 100, "raman_active": true, "kinetic_energy": "F 78%, Sn 20%", "motion": "stretches Sn–F"}, {"frequency_cm-1": 346, "symmetry": "E", "relative_intensity": null, "raman_active": true, "kinetic_energy": "F 96%", "motion": "stretches Sn–F"}, {"frequency_cm-1": 347, "symmetry": "T", "relative_intensity": 68, "raman_active": true, "kinetic_energy": "F 95%", "motion": "stretches Sn–F"}, {"frequency_cm-1": 389, "symmetry": "T", "relative_intensity": 38, "raman_active": true, "kinetic_energy": "F 89%", "motion": "stretches Sn–F"}, {"frequency_cm-1": 427, "symmetry": "A", "relative_intensity": null, "raman_active": true, "kinetic_energy": "F 92%", "motion": "stretches Sn–F"}, {"frequency_cm-1": 429, "symmetry": "T", "relative_intensity": 49, "raman_active": true, "kinetic_energy": "F 93%", "motion": "stretches Sn–F"}]}, "ground_state": {"method": "r²SCAN", "program": "dft", "energy_above_hull_meV_per_atom": 0, "magnetic_order": "none"}, "notes_on_the_results": {"notes": ["The Born charges, as means over directions and each element's atoms, are 3.22 for Sn, −1.84 for Cl and −1.54 for F. A line's dipole needn't follow from the mean Born charges, since their principal values run from −2.11 to −1.29 for Cl and from −2.88 to −0.67 for F. A flat surface's strongest phonon polariton, at which the permittivity is −1, lies at 450 cm⁻¹, and most of its motion is that of lines of higher frequency than the one at 314 cm⁻¹.", "The remaining notes are on the crystal's structure and ground state.", "The crystal's relaxation began in space group P2_12_12_1 with 24 atoms in the primitive cell, and ended within 0.03 Å of the higher symmetry of space group P2_13.", "Learned potentials relaxed some other structures of this formula and put them higher, and DFT didn't calculate them, so one may still be lower."]}, "run_times": {"this_property": ["r²SCAN DFPT Γ-point phonons, permittivity and Born charges with their ground state (24 atoms, 3×3×3 k-mesh, further k-points of its own for the field's response): 90 s on 16 vCPUs (AMD EPYC)."]}}